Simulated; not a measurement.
{"formula": "SnV2O6", "space_group": "C2/m", "property": "phonon spectrum", "method": {"name": "harmonic phonons by finite displacements in r²SCAN", "program": "Our DFT code for the forces and phonopy 4.13 for the interpolation, with our own scripts for the force constants and sums", "known_error": "In our tests of r²SCAN, 11 of 136 crystals with a measured structure had an imaginary mode, and in 7 crystals whose lowest mode was at 20i to 73i cm⁻¹, VASP's lay within 9 cm⁻¹ of it."}, "notes": ["The force constants are from frozen waves at 6 distinct wavevectors, on a superlattice that is at least 6 Å across.", "The electrons are smeared by 0.15 eV, which weakens any anomaly that comes from the Fermi surface.", "The zone's boundary is listed only where a wave doubles the cell.", "The k-points can move a metal's low modes far: in our tests a denser mesh raised one by half in one metal, and made a large imaginary one real in another.", "The spectrum is that of this magnetic state, and weak moments that the real metal lacks could hide an instability.", "The dispersion's lines are in the reciprocal axes of the conventional cell, and run from Γ up to the wave that doubles the primitive cell. A point with * is interpolated, which is least sure for the lowest branches, and can make a real mode imaginary. On a superlattice under 10 Å across, a low mode with * can be off by half or more, as one was in our test of HfVGe.", "A negative frequency is an imaginary one.", "Wavevectors q are in the reciprocal axes of the conventional cell.", "The values leave out spin–orbit coupling.", "The remaining notes are on the crystal's structure and ground state.", "Without a U, r²SCAN can turn an insulating oxide or halide with moments into a metal.", "r²SCAN can give a metal moments that are too large, or that the real one lacks, and can choose the wrong order."], "caution": "Some of these results are doubtful; see the notes after them.", "structure": {"cell": {"a": 9.637, "b": 3.471, "c": 6.721, "beta": 116.88}, "sites": [["Sn", "2a", 0, 0, 0], ["V", "4i", 0.1663, 0, 0.6128], ["O", "4i", 0.0211, 0, 0.7076], ["O", "4i", 0.3024, 0, 0.4269], ["O", "4i", 0.3529, 0, 0.8893]], "relaxed_in": "r²SCAN", "starting_structure": "a calculated one from the Alexandria database"}, "values": {"has_imaginary_modes": true, "most_imaginary_frequency_cm-1": -298, "most_imaginary_at": "q = (1/2, 1/2, 1/2)", "highest_frequency_cm-1": 769, "optical_frequencies_at_gamma_cm-1": [137, 159, 194, 209, 215, 269, 274, 286, 296, 303, 316, 340, 368, 384, 392, 419, 444, 479, 492, 588, 646, 671, 724, 744], "frequencies_at_zone_boundary_cm-1": {"q = (1/2, 1/2, 1/2)": [-298, 89, 118, 155, 166, 190, 195, 218, 223, 258, 286, 293, 312, 316, 338, 373, 426, 427, 465, 473, 511, 518, 582, 604, 656, 674, 713], "q = (1/2, 1/2, 0)": [-210, 101, 114, 151, 160, 189, 210, 245, 255, 256, 282, 290, 324, 339, 355, 386, 433, 444, 464, 479, 485, 514, 538, 602, 651, 682, 710], "q = (1, 0, 0)": [68, 97, 120, 139, 160, 204, 207, 215, 257, 267, 276, 284, 293, 309, 321, 351, 376, 386, 425, 469, 488, 495, 584, 621, 658, 728, 769], "q = (1, 0, 1/2)": [74, 85, 107, 161, 164, 185, 190, 239, 261, 266, 268, 277, 302, 311, 332, 389, 390, 396, 424, 461, 469, 484, 532, 584, 712, 728, 739], "q = (0, 0, 1/2)": [93, 101, 106, 137, 155, 164, 220, 221, 255, 267, 271, 276, 302, 318, 344, 363, 390, 420, 449, 465, 476, 508, 588, 643, 718, 724, 739]}, "dispersion_cm-1": {"(ζ, 0, 0)": {"ζ = 0": [0, 0, 0, 137, 159, 194, 209, 215, 269, 274, 286, 296, 303, 316, 340, 368, 384, 392, 419, 444, 479, 492, 588, 646, 671, 724, 744], "ζ = 1/2*": [52, 58, 107, 123, 133, 188, 214, 222, 240, 275, 280, 296, 303, 318, 339, 360, 387, 424, 429, 472, 484, 506, 573, 586, 673, 726, 752], "ζ = 1": [68, 97, 120, 139, 160, 204, 207, 215, 257, 267, 276, 284, 293, 309, 321, 351, 376, 386, 425, 469, 488, 495, 584, 621, 658, 728, 769]}, "(0, ζ, 0)": {"ζ = 0": [0, 0, 0, 137, 159, 194, 209, 215, 269, 274, 286, 296, 303, 316, 340, 368, 384, 392, 419, 444, 479, 492, 588, 646, 671, 724, 744], "ζ = 1/2*": [-216, 105, 114, 122, 160, 201, 210, 221, 242, 257, 259, 299, 321, 328, 350, 364, 427, 448, 460, 463, 505, 508, 586, 609, 661, 674, 711], "ζ = 1": [68, 97, 120, 139, 160, 204, 207, 215, 257, 267, 276, 284, 293, 309, 321, 351, 376, 386, 425, 469, 488, 495, 584, 621, 658, 728, 769]}, "(0, 0, ζ)": {"ζ = 0": [0, 0, 0, 137, 159, 194, 209, 215, 269, 274, 286, 296, 303, 316, 340, 368, 384, 392, 419, 444, 479, 492, 588, 646, 671, 724, 744], "ζ = 1/4*": [54, 63, 96, 125, 161, 184, 212, 215, 266, 270, 274, 294, 303, 314, 341, 367, 391, 420, 427, 447, 477, 496, 588, 643, 690, 724, 748], "ζ = 1/2": [93, 101, 106, 137, 155, 164, 220, 221, 255, 267, 271, 276, 302, 318, 344, 363, 390, 420, 449, 465, 476, 508, 588, 643, 718, 724, 739]}}, "density_of_states": {"bin_width_cm-1": 40, "percent_of_modes": [0, 2, 6, 5, 7, 7, 8, 11, 8, 5, 7, 8, 5, 1, 3, 3, 4, 5, 3, 0], "percent_imaginary": 2.6}, "mean_frequency_cm-1": null, "zero_point_energy_meV_per_atom": null, "vibrational_entropy_J_per_K_mol_atoms": null, "isochoric_heat_capacity_J_per_K_mol_atoms": null}, "ground_state": {"method": "r²SCAN", "program": "our DFT code", "energy_above_hull_meV_per_atom": 88, "magnetic_order": "ferromagnetic", "kind_of_order_is_decided_in_this_method": false}, "notes_on_the_results": {"notes": ["The imaginary modes weren't calculated again with more k-points, although too few can make one where the bands are steep.", "There are imaginary modes at 2 of the 6 wavevectors that were calculated. The lowest calculated mode is 298i cm⁻¹ at q = (1/2, 1/2, 1/2). It has 89% of its kinetic energy on O and 11% on V. O moves furthest. So in r²SCAN the crystal would distort at 0 K, but that functional can invent such a mode in a magnetic metal. In our test it gave a stable ferromagnet (hcp Co) a mode of about 250i cm⁻¹ in two codes, where PBEsol has a real one at 266 cm⁻¹.", "The sums over the modes don't count as values, since they need every mode to be real. With every imaginary mode, which is 2.6% of all, taken as a real one of the same size, the sums over the zone give a mean frequency of 359 cm⁻¹, a zero-point energy of 66.7 meV per atom, and at 298 K an entropy of 18.6 and a heat capacity of 19.1 J/(K·mol of atoms).", "It's calculated as a metal, without LO–TO splitting, so if the real crystal has a gap, the top of each band of modes may be too low.", "The forces are those of its calculated ferromagnetic order at 0 K.", "The remaining notes are on the crystal's structure and ground state.", "The magnetic order is undecided, since the lowest states are too close to rank with confidence."]}, "run_times": {"this_property": ["Our DFT code, r²SCAN single point, 81 runs (spin-polarised): from 24 s (9 atoms, 672 k-points) to 80 s (18 atoms, 336 k-points) on 16 vCPUs (AMD EPYC), summing to 67 min.", "phonopy, phonon spectrum and thermal properties from given force constants (9 atoms): 2 s on 4 vCPUs (AMD EPYC).", "phonopy, phonon density of states from given force constants (9 atoms): 2 s on 4 vCPUs (AMD EPYC).", "phonopy, phonon dispersion from given force constants (9 atoms): 1 s on 4 vCPUs (AMD EPYC).", "Together these used 18 vCPU-hours."]}}